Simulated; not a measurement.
{"formula": "BaSm2NiO5", "space_group": "Immm", "property": "electric field gradients and quadrupole couplings", "method": {"name": "r²SCAN+U (U = 2.4 eV on Ni)", "program": "our DFT code", "known_error": "In our tests on 74 crystals, none a known magnet or with a U, 83 quadrupole couplings lay typically 10% from the measured ones, but small ones can be far off, and in four salts with nearly degenerate d orbitals Fe's Mössbauer splittings were mostly 1.6 to 3 times too large."}, "notes": ["The gradients are for atoms at rest. Vzz is the tensor's principal value of largest size. A coupling is the size of eQVzz/h, for the isotope's tabulated quadrupole moment Q (Stone, IAEA, INDC(NDS)-0833, 2021). A site's number counts its element's sites in the structure's order.", "The gradient at Ni is less sure than the known error says. In our repeats of gradients over 0.3 × 10²¹ V/m² that passed our other checks, our DFT code's and VASP's sizes differed by over a quarter at 17 of 48 sites of Ni and 12 of 44 of Ir, against 4% of all others.", "The gradients are those of the magnetic state, whose order, uneven filling of the orbitals or slight distortion can give a site a gradient or an asymmetry that the structure's symmetry forbids. Where it makes a site's atoms differ, the largest is given. An NQR line leaves out the hyperfine field of that order, which would split it.", "Any hyperfine field from the 4f moments of Sm is left out.", "The remaining notes are on the crystal's structure and ground state.", "Sm is calculated as trivalent, with its 4f electrons held in the core, so their moment and levels are left out. Its PAW file is pslibrary's, regenerated with an added f projector that was set by agreement with VASP.", "Sm's empty 4f level may really lie below the conduction band, and narrow the gap.", "In our tests on oxides of divalent Mn or Ni, the gap in r²SCAN with a U was mostly too narrow, by up to 1.8 eV.", "r²SCAN+U can choose the wrong magnetic order, or give one to a crystal that really has none."], "caution": "Some of these results are doubtful; see the notes after them.", "values": {"sites": {"Ba": {"Vzz_1e21_V_per_m2": -10.0, "asymmetry": 0.95, "isotope": "137Ba", "quadrupole_coupling_size_MHz": 57.1, "highest_NQR_line_MHz": 32.6}, "Sm": {"Vzz_1e21_V_per_m2": null}, "Ni": {"Vzz_1e21_V_per_m2": -12.5, "asymmetry": 0.05, "isotope": "61Ni", "quadrupole_coupling_size_MHz": 49.1, "highest_NQR_line_MHz": 24.5}, "O1": {"Vzz_1e21_V_per_m2": 6.13, "asymmetry": 0.1, "Vzz_axis": "along a (towards a neighbouring Ni)", "isotope": "17O", "quadrupole_coupling_size_MHz": 3.79, "highest_NQR_line_MHz": 1.14}, "O2": {"Vzz_1e21_V_per_m2": -1.43, "asymmetry": 0.85, "Vzz_axis": "at 66° to its shortest bond (to Ni)", "isotope": "17O", "quadrupole_coupling_size_MHz": 0.885, "highest_NQR_line_MHz": 0.24}}}, "structure": {"cell": {"a": 3.809, "b": 5.869, "c": 11.584}, "sites": [["Ba", "2a", 0, 0, 0], ["Sm", "4j", 0.5, 0, 0.2974], ["Ni", "2c", 0.5, 0.5, 0], ["O", "2d", 0.5, 0, 0.5], ["O", "8l", 0, 0.2409, 0.3538]], "relaxed_in": "r²SCAN+U (U = 2.4 eV on Ni)", "starting_structure": "a measured one from the Crystallography Open Database"}, "ground_state": {"method": "r²SCAN+U", "program": "our DFT code", "energy_above_hull_meV_per_atom": 0, "magnetic_order_without_4f_moments": "antiferromagnetic"}, "notes_on_the_results": {"notes": ["In 10²¹ V/m², Vzz comes out as −12.8 (asymmetry 0.44) at Sm. That isn't given as a value, since the 4f electrons are frozen as a round shell, which leaves out their own gradient.", "By Löwdin's projections, O1's p orbital along the axis of Vzz holds 1.65 electrons, and the two across it 1.74 each on average; O2's p orbital along the axis of Vzz holds 1.69 electrons, and the two across it 1.67 each on average. These counts move charge from anions to cations, so they compare only between sites with like neighbours, and to about 0.03 electron. In our tests an imbalance of under 0.2 electron followed the gradient poorly.", "Where the asymmetry is near 1, Vzz's sign and axis say little."]}, "run_times": {"this_property": ["Our DFT code, r²SCAN+U single point with electric field gradients (18 atoms, 160 k-points, spin-polarised): 23 s on 16 vCPUs (AMD EPYC).", "Our DFT code, r²SCAN+U single point (18 atoms, 160 k-points, spin-polarised): 29 s on 16 vCPUs (AMD EPYC).", "Together these used 14 vCPU-minutes."]}}